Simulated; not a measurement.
{"formula": "K4Ba2GeP4", "space_group": "Cc", "property": "spin–orbit splittings at the band edges", "method": {"name": "r²SCAN with spin–orbit coupling", "program": "dft", "known_error": "In our tests on 11 semiconductors with no atom heavier than tellurium, r²SCAN's split-off energies were typically 5% under the measured ones (in Carrier and Wei, arXiv:cond-mat/0403409), while its gaps are usually too narrow, and its spin splittings have had only one test against measurement (Sakano et al., arXiv:1205.3005)."}, "notes": ["The bands, and so the gap, were made self-consistent with spin–orbit coupling, with no atom moved.", "Coordinates of k are in the reciprocal axes of the conventional cell."], "caution": "The crystal's structure or ground state is in some doubt; see the notes after the results.", "structure": {"cell": {"a": 10.106, "b": 17.364, "c": 7.756, "beta": 91.81}, "sites": [["K", "4a", 0, 0.0701, 0], ["K", "4a", 0.0805, 0.2379, 0.7061], ["K", "4a", 0.0939, 0.4277, 0.5428], ["K", "4a", 0.3005, 0.3551, 0.0198], ["Ba", "4a", 0.0067, 0.2615, 0.2066], ["Ba", "4a", 0.2915, 0.0263, 0.7043], ["Ge", "4a", 0.2986, 0.166, 0.3197], ["P", "4a", 0.0992, 0.0996, 0.4045], ["P", "4a", 0.2933, 0.2958, 0.4156], ["P", "4a", 0.2983, 0.1604, 0.0087], ["P", "4a", 0.491, 0.0985, 0.4309]], "relaxed_in": "r²SCAN+rVV10", "starting_structure": "a guess, made by putting other elements into another crystal's structure, and relaxing or resizing it with learned potentials"}, "values": {"r²SCAN_gap_without_the_coupling_eV": 0.83, "r²SCAN_gap_with_the_coupling_eV": 0.83, "valence_top_at": "near k = (0, 0.08, 0)", "conduction_bottom_at": "Γ", "valence_spin_splitting_meV": 7, "valence_spin_splitting_coefficient_α_eV_Å": 0.12, "conduction_spin_splitting_meV": 0, "conduction_spin_splitting_coefficient_α_eV_Å": "under 0.05"}, "ground_state": {"method": "r²SCAN+rVV10", "program": "dft", "energy_above_hull_meV_per_atom": 0, "magnetic_order": "none"}, "notes_on_the_results": {"notes": ["Without the coupling, neither edge is a threefold level that lies clear of the other bands, so no split-off energy is given.", "Spins at the valence edge: the band's two branches lie 7.2 meV apart. The edge lies 0.030 Å⁻¹ from Γ, where time reversal makes them meet, and 1.8 meV higher than the band there. Near Γ they part by 2αk, with a linear coefficient α of 0.12 eV Å along [0 1 0], 0.10 roughly along [3 0 1], and next to nothing at right angles to both. The spins mix Rashba's pattern with Dresselhaus's. Their component along any one axis makes up at most 60% of their squared length, with each direction of k weighted by its splitting squared. Rashba's pattern makes up 80% of the spins' squared length, with the same weights.", "Spins at the conduction edge: the band's two branches lie within 1 meV of each other. Near Γ they have no splitting that is linear in k, or one with a coefficient under 0.05 eV Å. The fit gives about 0.024, which is too small to be resolved here.", "The remaining notes are on the crystal's structure and ground state.", "At its size, the gap in r²SCAN+rVV10 is typically 20 to 40% too narrow, by our tests, and can be under half the real one."]}, "run_times": {"this_property": ["r²SCAN single point (22 atoms, 16 k-points): 25 s on 4 vCPUs (Intel Xeon).", "r²SCAN single point (22 atoms, 64 k-points): 29 s on 16 vCPUs (Intel Xeon).", "r²SCAN single point with band energies, 2 runs (22 atoms, 36 k-points): 19 s (bands at 5 k-points) and 44 s (bands at 71 k-points) on 16 vCPUs (Intel Xeon).", "r²SCAN+SOC single point with band energies (22 atoms, 24 k-points, with a search for the band edges over many further k-points): 3.4 min on 16 vCPUs (Intel Xeon).", "Together these used 80 vCPU-minutes."]}}